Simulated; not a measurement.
{"step": "Hdmap* → dmap* + H*", "abbreviations": {"Hdmap": "1-dimethylamino-2-propanol, C5H13NO", "dmap": "1-dimethylamino-2-propoxide, C5H12NO"}, "face": "θ-CuAl₂(101)", "about": "Part of a network of reactions for the thermal atomic layer deposition of CuAl2 on itself. The slab was cut from the crystal at rev-vdW-DF2's lattice (a = 6.044, c = 4.870 Å), and is 6.3 Å thick, with its lowest 42% of atoms held and Al and Cu outermost. In rev-vdW-DF2 its surface energy is 20% above that of the lowest face that was tried, (001), at chemical potentials midway between those of the film's equilibria with its two neighbouring solids. In rev-vdW-DF2's tests of this slab with Cl, CO and an adatom, a finer k-mesh than the energies' moved an energy of adsorption by up to 0.03 eV (2.5%), a wider cell (where the site was the same) by 0.01 eV (1.1%), and more held layers by 0.11 eV (10.4%), where the percentages are of those energies' mean size. By rev-vdW-DF2's static energies this ending would take up more Al even at the film's Al-poor limit, so a lone fragment here binds to a face that would probably be partly covered. The film is taken to be this form of the crystal, though it may grow in another, or be amorphous.", "method": "Plane-wave PAW DFT in our DFT code. rev-vdW-DF2 made the structures and vibrations, from starts that learned potentials proposed, and r²SCAN+rVV10, optB88-vdW and RPBE are single points on those structures. optB88-vdW is close kin to rev-vdW-DF2, so their agreement shows little, and RPBE has no dispersion, so it binds large fragments too weakly. A star marks what is adsorbed. Each fragment is alone in its cell on a clean face, where a film that grows is crowded and rough. Energies are electronic, with no zero-point energy unless they say so. The slab is Al48Cu24, with its lowest 30 atoms held, in a cell of 1.41 nm² by 25 Å, with a dipole correction. Its k-mesh is 2×2 shifted for structures and 3×3 shifted for energies, which are extrapolated from a Gaussian smearing of 0.2 eV. Each energy had a search for lower electronic states. rev-vdW-DF2's also tested for a magnet, and the other methods have spin only where it found one. Wavenumbers are with the slab held still, so by the reduced mass the stretch of a bond to one of its atoms is too low, by up to about half where that atom is much the lighter. Reactants and products are each at their lowest found, and apart, from runs that aren't among those timed here. Free molecules and solids were relaxed in rev-vdW-DF2 too, in cells and meshes of their own, and each method has one cutoff for them and the slab. Atoms count as bonded within 1.22 times the sum of their covalent radii plus 0.1 Å, and hollows of different stacking aren't told apart.", "search": "The learned potential PET-MAD began 18 scans and 40 guesses with the bonds half made, and refined the lowest, which it also tried at 24 other places. Another learned potential climbed from 32 copies of the lowest tops. DFT tried 4 of the lowest paths, and a lower one may exist. Moves between sites and conformers are taken to be faster than the step. One calculator jumped between all these structures, which is the likely cause of any warning on its trajectory's energy.", "known_errors": ["Against 15 barriers of small molecules on Ru, Rh, Ir and NiAl, derived from measurements (three are those of functionals that match molecular beams, one of them RPBE), the mean absolute error was 0.41 eV (46% of the mean size) in rev-vdW-DF2, 0.50 (55%) in r²SCAN+rVV10, 0.35 (39%) in optB88-vdW and 0.16 (18%) in RPBE. On average rev-vdW-DF2 put the 7 from the gas 0.56 eV (77%) too low, the 5 splittings on the surface 0.29 eV (31%) too low and the 3 recombinations 0.28 eV (22%) too high. In rev-vdW-DF2, 29 differences between them of over 0.2 eV (0.87 on average) were 58% off, and 86% had the right sign. So rev-vdW-DF2 missed our pass mark (0.2 eV and 25%, with differences under 50% off and 85% right in sign). RPBE met it. Trends between faces are barely tested. No measured case had a halogen, a precursor or a large ligand, or was on Mo or a silicide.", "A random 162 steps were searched again on PET-MAD alone, about three times as hard and from another seed. In rev-vdW-DF2 its top was over 0.1 eV lower (about 14% of a typical barrier) in 24, and that much higher in 11. Only 10 of the lower ones were converged saddles that lead to the products, and those were at most 0.5 eV lower.", "As a test of the program alone, VASP made r²SCAN+rVV10 single points on the same structures for 1099 steps of smaller fragments without spin. Its barriers differed from our DFT code's by a mean 0.004 eV (0.6% of their mean size), and by at most 0.03."], "outcome": "The top is a saddle that was converged on DFT's forces, with a negative curvature along its mode. DFT relaxations from its two sides gave the structures before and after it. Those could stop at 0.05 eV/Å, so either may be a shelf and no true minimum.", "top_above_the_reactants_eV": {"rev-vdW-DF2": 0.34, "r²SCAN+rVV10": 0.41, "optB88-vdW": 0.34, "RPBE": 0.43, "range": "0.09 eV, 24% of their mean size (0.07 eV without RPBE)"}, "top_above_the_free_molecule_eV": {"rev-vdW-DF2": -1.09, "r²SCAN+rVV10": -1.22, "optB88-vdW": -1.19, "RPBE": 0.27, "range": "1.49 eV, 158% of their mean size (0.13 eV without RPBE)", "signs": "differ, but only by RPBE's"}, "reaction_energy_eV": {"rev-vdW-DF2": -0.94, "r²SCAN+rVV10": -1.03, "optB88-vdW": -1.04, "RPBE": -0.78, "range": "0.26 eV, 27% of their mean size (0.10 eV without RPBE)", "signs": "agree"}, "rates": {"about": "By transition-state theory, at kT/h over the highest in free energy of the top and the two sides, with no tunnelling, diffusion or count of equivalent paths. Where two fragments meet, a constant is per site, and is to be multiplied by both coverages. The adsorbate's atoms vibrate harmonically on a rigid slab, with imaginary modes and those under 50 cm⁻¹ raised to that, which understates the entropy of what is loosely bound.", "°C": [200, 300, 400], "forward": {"rev-vdW-DF2_zero_point_change_to_the_top_eV": -0.2, "rev-vdW-DF2_prefactor_over_the_top_at_300_°C_per_s": "7.8e+12", "log10_rate_constant_per_s": {"rev-vdW-DF2": [11.3, 11.7, 11.9], "r²SCAN+rVV10": [10.6, 11.0, 11.4], "optB88-vdW": [11.4, 11.7, 11.9], "RPBE": [10.3, 10.8, 11.2], "range": [1.1, 0.9, 0.7], "range_without_RPBE": [0.8, 0.7, 0.5]}}, "backward": {"rev-vdW-DF2_zero_point_change_to_the_top_eV": -0.09, "rev-vdW-DF2_prefactor_over_the_top_at_300_°C_per_s": "2.2e+13", "log10_rate_constant_per_s": {"rev-vdW-DF2": [0.6, 2.9, 4.5], "r²SCAN+rVV10": [-1.1, 1.5, 3.3], "optB88-vdW": [-0.4, 2.1, 3.8], "RPBE": [1.3, 3.5, 5.0], "range": [2.4, 2.0, 1.7], "range_without_RPBE": [1.7, 1.4, 1.2]}}, "from_the_gas": {"about": "Of an ideal gas that is trapped at every collision, and then either leaves or takes this step, on 15 sites a nm².", "collisions_per_site_and_s_at_10_Pa": [8000.0, 7200.0, 6700.0], "log10_chance_per_collision": {"rev-vdW-DF2": [0.0, 0.0, 0.0], "r²SCAN+rVV10": [0.0, 0.0, 0.0], "optB88-vdW": [0.0, 0.0, 0.0], "RPBE": [-7.0, -6.6, -6.3], "range": [7.0, 6.6, 6.3], "range_without_RPBE": [0.0, 0.0, 0.0]}}}, "in_rev-vdW-DF2": {"apart": {"Hdmap*": "O to 1 Al; N to 1 Al", "dmap*": "O to 2 Al; N to 1 Al", "H*": "H to 1 Al and 1 Cu"}, "along_the_path": {"before": {"eV_against_the_top_on_the_structures_mesh": -0.36, "parting_O7–H8_Å": 1.0, "bonded": "O to 1 Al; N to 1 Al"}, "top": {"eV_against_the_top_on_the_structures_mesh": 0.0, "parting_O7–H8_Å": 1.38, "bonded": "O to 1 Al; H to 1 Cu; N to 1 Al"}, "after": {"eV_against_the_top_on_the_structures_mesh": -1.19, "parting_O7–H8_Å": 3.18, "bonded": "O to 2 Al; H to 1 Al and 1 Cu; N to 1 Al"}}, "at_the_top": {"bonds_to_the_slab_Å": {"O7–Al(s)": [1.88], "H8–Cu(s)": [1.78], "N12–Al(s)": [2.18]}, "own_bonds_Å": {"C1–C5": 1.52, "C5–O7": 1.43, "C5–C9": 1.52, "C9–N12": 1.49, "N12–C13": 1.48, "N12–C17": 1.48}, "bader_charge_e": -0.68, "bader_charges_e": {"C1": 0.02, "C5": 0.5, "O7": -1.25, "C9": 0.29, "N12": -1.1, "C13": 0.28, "C17": 0.28}, "work_function_eV": {"clean": 4.6, "with_it": 3.5}, "d_band_centre_of_the_bonded_atoms_when_clean_eV": -3.3, "largest_move_of_a_slab_atom_Å": 0.54, "wavenumbers_cm-1": "1132i 48 60 83 122 155 163 190 214 255 256 264 297 328 365 404 454 484 503 560 814 835 897 919 925 989 1002 1063 1070 1077 1119 1160 1172 1225 1259 1298 1321 1357 1363 1386 1407 1420 1426 1428 1436 1441 1443 1446 2881 2902 2906 2914 2939 2961 2982 3005 3009 3009 3026 3039", "structure_Å": "C1 0.00 0.00 3.21; H2 0.51 -0.84 2.71; H3 0.55 0.92 2.98; H4 0.03 -0.17 4.30; C5 -1.45 0.11 2.75; H6 -1.92 0.96 3.27; O7 -1.56 0.33 1.34; H8 -0.45 0.81 0.67; C9 -2.21 -1.18 3.04; H10 -1.63 -2.03 2.65; H11 -2.37 -1.32 4.12; N12 -3.51 -1.17 2.32; C13 -4.11 -2.52 2.38; H14 -3.43 -3.25 1.90; H15 -4.29 -2.82 3.42; H16 -5.06 -2.53 1.83; C17 -4.45 -0.21 2.94; H18 -5.41 -0.25 2.41; H19 -4.60 -0.47 4.01; H20 -4.07 0.82 2.86; Al(s) -2.96 -0.43 0.35; Cu(s) 1.05 1.06 -0.27"}}, "notes": ["No barrier was sought between the gas and its adsorbed state."], "run_times": ["a search for a fragment's poses with the learned potential PET-MAD (92 atoms): 969 s on 16 vCPUs (Intel Xeon).", "a search for a step's saddles with the learned potential PET-MAD (92 atoms): 906 s on 16 vCPUs (AMD EPYC).", "rev-vdW-DF2 search for a saddle and its ends in our DFT code, with the learned potential PET-MAD choosing the steps, 2 runs (92 atoms): 443 to 867 s each on 16 vCPUs (AMD EPYC).", "rev-vdW-DF2 relaxation of a slab in our DFT code (72 atoms): 53 s on 16 vCPUs (Intel Xeon).", "rev-vdW-DF2 single point on a slab in our DFT code, with a search for lower electronic states, 3 runs (72 to 92 atoms): 18 to 307 s each on 16 vCPUs (AMD EPYC, Intel Xeon).", "r²SCAN+rVV10 single point on a slab in our DFT code, with a search for lower electronic states, 2 runs (72 to 92 atoms): 322 to 363 s each on 16 vCPUs (Intel Xeon).", "optB88-vdW single point on a slab in our DFT code, with a search for lower electronic states, 2 runs (72 to 92 atoms): 32 to 59 s each on 16 vCPUs (AMD EPYC, Intel Xeon).", "RPBE single point on a slab in our DFT code, with a search for lower electronic states, 2 runs (72 to 92 atoms): 27 to 48 s each on 16 vCPUs (AMD EPYC).", "searches for saddles and their ends with a learned potential, and not DFT (92 atoms): 20 s on one shared H100.", "rev-vdW-DF2 force constants of an adsorbate by finite differences in our DFT code, 4 runs (92 atoms): 596 to 1,637 s each on 16 vCPUs (Intel Xeon)."]}